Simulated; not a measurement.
{"formula": "InSBr", "space_group": "P3m1", "property": "band gap", "method": {"name": "HSE06, without phonons or spin–orbit coupling, but for the values that name the coupling", "program": "dft", "known_error": "In our tests on 150 semiconductors to which it gave 1 to 4 eV, HSE06 missed the measured gap by 0.3 eV on average, and was up to about 1 eV too narrow in ionic ones."}, "notes": ["HSE06's band edges were sought on its k-mesh, at points where the ground state's bands lie at or near their edges, and where its own levels pointed to a narrower gap. So a place that symmetry doesn't fix is usually taken from those bands, and is only rough.", "Coordinates of k are in the reciprocal axes of the conventional cell."], "values": {"band_gap_eV": 3.26, "gap_type": "indirect", "valence_top_at": "near k = (0.06, 0.03, 0)", "conduction_bottom_at": "Γ", "least_direct_gap_eV": 3.31, "least_direct_gap_at": "Γ", "band_gap_with_spin_orbit_eV": 3.22}, "structure": {"cell": {"a": 3.834, "c": 6.15}, "sites": [["In", "1a", 0, 0, 0], ["S", "1b", "1/3", "2/3", 0.1959], ["Br", "1c", "2/3", "1/3", 0.7019]], "relaxed_in": "r²SCAN+rVV10", "starting_structure": "a calculated one from the Alexandria database"}, "ground_state": {"method": "r²SCAN+rVV10", "program": "dft", "energy_above_hull_meV_per_atom": 0, "band_gap_eV": 2.7, "magnetic_order": "none"}, "notes_on_the_results": {"notes": ["At their nearest, the two edges' k-points lie 0.15 Å⁻¹ apart.", "The gap with spin–orbit coupling is HSE06's, less the 0.04 eV that the coupling takes from the gap in r²SCAN on this structure."]}, "run_times": {"this_property": ["HSE06 single point with band energies (3 atoms, 144 k-points, bands at 3 k-points): 10 s on 16 vCPUs (AMD EPYC).", "r²SCAN single point, 2 runs (3 atoms): 5 s (144 k-points) and 7 s (576 k-points) on 4 vCPUs (Intel Xeon).", "r²SCAN single point with band energies, 3 runs (3 atoms, 144 k-points): from 3 s (bands at 27 k-points) to 5 s (bands at 126 k-points) on 4 vCPUs (Intel Xeon), summing to 11 s.", "r²SCAN+SOC single point with band energies (3 atoms, 144 k-points, with a search for the band edges over many further k-points): 12 s on 4 vCPUs (Intel Xeon).", "Together these used 5.0 vCPU-minutes.", "Of these, the runs added for a study of the band edges with spin–orbit coupling (methods run: r²SCAN, r²SCAN+SOC) used 2.3 vCPU-minutes.", "A calculation may also rest on runs that weren't added for it."]}}